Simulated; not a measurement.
{"formula": "KLaMgS3", "space_group": "Pnma", "property": "electric field gradients and quadrupole couplings", "method": {"name": "r²SCAN+rVV10", "program": "dft", "known_error": "In our tests on 74 crystals, 83 quadrupole couplings of various elements lay typically 10% from the measured ones, and within 25% four times in five, though small ones can be far off."}, "notes": ["The gradients are for atoms at rest. Vzz is the tensor's principal value of largest size. A coupling is the size of eQVzz/h, for the isotope's tabulated quadrupole moment Q (Stone, IAEA, INDC(NDS)-0833, 2021). A site's number counts its element's sites in the structure's order.", "The remaining notes are on the crystal's structure and ground state.", "The gap in r²SCAN+rVV10 is typically 20 to 30% too narrow, by our tests."], "structure": {"cell": {"a": 11.508, "b": 4.305, "c": 12.127}, "sites": [["K", "4c", 0.16, 0.25, 0.0041], ["La", "4c", 0.0185, 0.25, 0.6697], ["Mg", "4c", 0.2431, 0.25, 0.2887], ["S", "4c", 0.1115, 0.25, 0.4428], ["S", "4c", 0.2838, 0.25, 0.6981], ["S", "4c", 0.4478, 0.25, 0.3271]], "relaxed_in": "r²SCAN+rVV10", "starting_structure": "a calculated one from the Open Quantum Materials Database"}, "values": {"sites": {"K": {"Vzz_1e21_V_per_m2": 0.55, "asymmetry": 0.29, "isotope": "39K", "quadrupole_coupling_size_MHz": 0.801, "highest_NQR_line_MHz": 0.406}, "La": {"Vzz_1e21_V_per_m2": 6.7, "asymmetry": 0.64, "Vzz_axis": "towards a neighbouring S", "isotope": "139La", "quadrupole_coupling_size_MHz": 33.4, "highest_NQR_line_MHz": 6.85}, "Mg": {"Vzz_1e21_V_per_m2": 1.2, "asymmetry": 0.14, "isotope": "25Mg", "quadrupole_coupling_size_MHz": 5.76, "highest_NQR_line_MHz": 1.72}, "S1": {"Vzz_1e21_V_per_m2": 1.07, "asymmetry": 0.62, "isotope": "33S", "quadrupole_coupling_size_MHz": 1.79, "highest_NQR_line_MHz": 0.95}, "S2": {"Vzz_1e21_V_per_m2": -3.13, "asymmetry": 0.71, "isotope": "33S", "quadrupole_coupling_size_MHz": 5.25, "highest_NQR_line_MHz": 2.84}, "S3": {"Vzz_1e21_V_per_m2": -1.18, "asymmetry": 0.35, "isotope": "33S", "quadrupole_coupling_size_MHz": 1.98, "highest_NQR_line_MHz": 1.01}}}, "ground_state": {"method": "r²SCAN+rVV10", "program": "dft", "energy_above_hull_meV_per_atom": 41, "magnetic_order": "none"}, "run_times": {"this_property": ["r²SCAN+rVV10 single point with electric field gradients (24 atoms, 84 k-points): 24 s on 16 vCPUs (Intel Xeon)."]}}